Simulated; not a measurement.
{"formula": "Ba2Pt", "space_group": "R-3m", "property": "plasma frequency and Fermi velocity", "method": {"name": "r²SCAN+rVV10", "program": "The DFT code and BoltzTraP2 26.3.1", "known_error": "In our tests on 28 metals, its plasma frequencies missed the measured ones by 13% in the median and were mostly too high, most of all in the magnets Fe and FeSn, at 1.7 and 2.6 times the measured."}, "notes": ["BoltzTraP2 interpolated the bands from 169 irreducible k-points. The sums over the Fermi surface are at 300 K, without spin–orbit coupling. The plasma frequency is Drude's, unscreened. All electrons are taken to have one mean free path λ, which isn't calculated. Correlations that make electrons heavier are left out."], "caution": "The crystal's structure or ground state is in some doubt; see the notes after the results.", "values": {"plasma_frequency_eV": 2.5, "rms_fermi_velocity_1e5_m_per_s": 4.93, "resistivity_times_mean_free_path_1e-16_ohm_m2": 40.2, "lowest_plasma_frequency_eV": 2.47, "highest_plasma_frequency_eV": 2.52, "resistivity_times_mean_free_path_along_best_axis_1e-16_ohm_m2": 38.6, "resistivity_times_mean_free_path_along_worst_axis_1e-16_ohm_m2": 41.1}, "structure": {"cell": {"a": 4.553, "c": 22.26}, "sites": [["Ba", "6c", 0, 0, 0.2582], ["Pt", "3a", 0, 0, 0]], "relaxed_in": "r²SCAN+rVV10", "starting_structure": "a calculated one from the Materials Cloud three-dimensional crystals database, as copied in the data set Massive Atomic Diversity"}, "ground_state": {"method": "r²SCAN+rVV10", "program": "dft", "energy_above_hull_meV_per_atom": 0, "magnetic_order": "none"}, "notes_on_the_results": {"notes": ["The plasma frequency is 2.52 eV in the ab plane and 2.47 along c, with a root mean square of 2.50.", "The resistivity times λ is 41.1 × 10⁻¹⁶ Ω m² in the ab plane and 38.6 along c, with a harmonic mean of 40.2.", "The remaining notes are on the crystal's structure and ground state.", "Only estimates put some other structures of this formula higher, so one may still be lower. They rest partly on a stored DFT result in the DFT code's r²SCAN, shifted by a fit to the scale of the DFT code's r²SCAN+rVV10, and partly on a structure that a learned potential relaxed, and DFT didn't."]}, "run_times": {"this_property": ["r²SCAN+rVV10 single point with band energies, 3 runs (3 atoms, 392 k-points): from 10 s (bands at 169 k-points) to 22 s (bands at 320 k-points) on 4 vCPUs, summing to 44 s.", "BoltzTraP2, band interpolation and Boltzmann transport, 2 runs (3 atoms, 2 bands): 2 s (58 irreducible k-points) and 2 s (169 irreducible k-points) on 4 vCPUs (AMD EPYC).", "Together these used 3.2 vCPU-minutes."]}}